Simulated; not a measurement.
{"formula": "C4H9NO2", "space_group": "C2/c", "property": "effective masses", "method": {"name": "r²SCAN+rVV10 without spin–orbit coupling or phonons, as the bare bands' conductivity masses, averaged over each edge's carriers at 300 K", "program": "The DFT code and BoltzTraP2 26.3.1"}, "notes": ["A carrier's mass is the harmonic mean over directions.", "The distance to the next band is the least at one k-point, among the states within 0.1 eV of the edge.", "Coordinates of k are in the reciprocal axes of the conventional cell.", "The remaining notes are on the crystal's structure and ground state.", "In a crystal of molecules, the gap in r²SCAN+rVV10 was typically 35 to 45% narrower than by G₀W₀ in our tests."], "structure": {"cell": {"a": 10.237, "b": 8.937, "c": 11.264, "beta": 93.02}, "sites": [["C", "8f", 0.1404, 0.172, 0.3825], ["C", "8f", 0.144, 0.4645, 0.6306], ["C", "8f", 0.1817, 0.0211, 0.2019], ["C", "8f", 0.2095, 0.0336, 0.3373], ["H", "8f", 0.0361, 0.1699, 0.3562], ["H", "8f", 0.0516, 0.1024, 0.8759], ["H", "8f", 0.1001, 0.3666, 0.67], ["H", "8f", 0.0969, 0.4346, 0.1629], ["H", "8f", 0.1268, 0.4591, 0.5341], ["H", "8f", 0.1504, 0.1761, 0.4793], ["H", "8f", 0.1727, 0.0993, 0.986], ["H", "8f", 0.1844, 0.2715, 0.3461], ["H", "8f", 0.1906, 0.199, 0.8616], ["O", "8f", 0.1153, 0.0878, 0.6637], ["O", "8f", 0.2261, 0.1239, 0.1387], ["N", "8f", 0.1519, 0.101, 0.8942]], "relaxed_in": "r²SCAN+rVV10", "starting_structure": "a measured one from the Crystallography Open Database"}, "values": {"electron_mass_mₑ": 7.1, "electron_masses_by_direction_mₑ": {"at 5° from the normal to the ab plane": 4.8, "along b": 6.7, "at 5° from a": 16}, "electron_density_of_states_mass_mₑ": 10, "effective_density_of_conduction_states_at_300_K_per_cm3": 8.5e+20, "conduction_bottom_at": "zone-boundary point k = (0.5, 0.5, 0)", "distance_to_the_next_conduction_band_eV": 0.0, "hole_mass_mₑ": 4.6, "hole_masses_by_direction_mₑ": {"normal to the ab plane": 1.9, "along a": 15, "along b": 17}, "hole_density_of_states_mass_mₑ": 6.6, "effective_density_of_valence_states_at_300_K_per_cm3": 4.3e+20, "valence_top_at": "zone-boundary point k = (1, 0, 0)", "distance_to_the_next_valence_band_eV": 0.06}, "ground_state": {"method": "r²SCAN+rVV10", "program": "dft", "energy_above_hull_meV_per_atom": 68, "magnetic_order": "none"}, "notes_on_the_results": {"on_the_method": {"known_error": "We have no test on crystals of molecules or on bands as narrow as its electrons' and holes', whose masses depend strongly on the functional, and whose real carriers often hop as small polarons."}}, "run_times": {"this_property": ["r²SCAN+rVV10 single point with band energies, 6 runs (64 atoms, 18 k-points): from 14 s (bands at 33 k-points) to 57 s (bands at 230 k-points) on 16 vCPUs (Intel Xeon), summing to 3.8 min.", "BoltzTraP2, band interpolation and Boltzmann transport (64 atoms, 11 bands, 523 irreducible k-points): 16 s on 4 vCPUs (AMD EPYC).", "Together these used 62 vCPU-minutes."]}}